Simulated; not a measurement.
{"material": "anatase TiO₂ with 2 Y for Ti and 1 O vacancy in 12 formula units, in the lowest arrangement found, stress-free", "wanted": "its permittivity, soft modes and gap, as a capacitor's dielectric", "series": ["anatase TiO₂ with 2 M for Ti and 1 O vacancy in 12 formula units, in the lowest arrangement found, stress-free: M changes", "anatase TiO₂ with n times 2 Y for Ti and 1 O vacancy, in the lowest arrangement found, stress-free: the share changes"], "method": "Plane-wave PAW DFT in VASP 6.6.1 (a patched build, r10 and r13), at 0 K and without spin, in a neutral periodic cell, Ti₁₀Y₂O₂₃. It has a cutoff of 600 eV, mostly the GW potentials, a correction for Pulay stress, and 16 k-points, moved a quarter of a step off Γ. The learned potential PET-MAD relaxed all 76 distinct arrangements of the added and missing atoms. It then searched for distortions from 222 shaken starts, and PBEsol relaxed its lowest 5 minima and went on from the lowest. The arrangements had two searches, of which the second and longer favoured symmetric ones, and replaced the first only if PBEsol put it 3 meV per formula unit lower. Each functional relaxed the atoms and the lattice itself, and went on downhill wherever a vibration at Γ was unstable, alone or with a strain, whose stiffness was taken from the learned potential. So only distortions with this cell's period were tried. PBEsol had put 3 other forms of the anatase cell, with up to 10.0% less volume, within 21 meV per formula unit of its own, so r²SCAN+rVV10 and the LDA then relaxed them too. Since the functionals then had different forms of the anatase cell, PBEsol relaxed another functional's form too. That gave no minimum of this phase over 0.5 meV per formula unit below the one that each functional already had, which may be such a form itself. Each functional's values are for the lowest minimum of this phase that it reached, to within 0.5 meV per formula unit, and any force constants that it takes from PBEsol are for PBEsol's own relaxation of that form or of its start. Force constants are by central differences: along all 102 directions in PBEsol, and along the soft and polar ones (18 in r²SCAN+rVV10 and 20 in the LDA) in the others, with PBEsol's between the rest. Optical permittivities and Born charges are by perturbation theory, which VASP doesn't have for meta-GGAs. So each permittivity that is labelled r²SCAN+rVV10 has that functional's structure and forces, but PBEsol's optical part and Born charges on that structure. For fields of 1 MV/cm, the atoms are relaxed at fixed strain under the field's forces on their zero-field Born charges, with the symmetry that the field leaves. Gaps are on a finer mesh through Γ. A hybrid's is for the r²SCAN+rVV10 structure, as PBEsol's gap there plus the hybrid's change from it on a coarse mesh. The dielectric-dependent hybrid is PBE0 with its share of exact exchange set to 1 over PBEsol's mean optical permittivity there.", "definitions": "Permittivities are relative and at fixed strain, for one domain with classical ions at 0 K, and have no part from moving walls, hopping defects or carriers. a, b and c are the conventional axes of the ideal anatase structure, as this cell deforms them. Where it shears them, values along a, b and c are along the three perpendicular directions that lie nearest to them. A mean is a third of the trace. A numerical range is for every force constant being 0.1 eV/Å² stiffer or softer, and a permittivity is given as over a value where a direction that carries a dipole is too flat to resolve. The permittivity between two fields is the change in electric displacement over the change in field, each applied to the relaxed cell. An axis's soft mode is the lowest transverse vibration that gives at least a tenth of the ions' permittivity along it, or else the one that gives most. Where several give about a tenth, a slight change in the forces can change which that is. A negative frequency is an imaginary one. A polar distortion is one that allows a polarisation which the ions on their ideal sites wouldn't, and may be only a dopant's off-centring. Shifts are from the nearest ideal sites, less the anions' mean shift. Their polarisation has no part from the electrons, and includes that of the atoms that move around a dopant or vacancy, which isn't ferroelectricity. Space groups hold within 0.012 Å, and coordinations are Hoppe's effective ones. A cell's framework is the bonds of the cations on Ti's sites, up to 1.3 times each one's mean length. The cell counts as its phase while it keeps most of the ideal framework's bonds, gains few others, and keeps roughly its shape, so it may be tilted, distorted, or rebuilt around a dopant.", "known_errors": ["Against measurements, where the first method is judged by marks that were set beforehand. In these checks alone, a cell with any polar distortion counts as having a 1/ε of 0, since none of the measured crystals is ferroelectric.", "1/ε of rutile, anatase, SnO₂ and GeO₂ at room temperature, in r²SCAN+rVV10, PBEsol and the LDA: 7 values are off by a mean 27%, 31% and 21%, or with signs −23%, −31% and −19% (mark 20%). That misses.", "1/ε of rutile, titanates and BaZrO₃ under 50 K, in r²SCAN+rVV10, PBEsol and the LDA: 6 values are off by a mean 32%, 49% and 31%, or with signs −27%, −49% and −2.7% (mark 20%). That misses.", "1/ε between undoped oxides or their axes, in r²SCAN+rVV10, PBEsol and the LDA: 20 changes are off by 23%, 24% and 26% of their mean size (mark 50%); the sign is right in 20, 20 and 20 of 20 (mark 80%). That passes. Scored again afterwards, with each polar cell's own permittivity: 20 changes are off by 24%, 26% and 26% of their mean size; the sign is right in 20, 19 and 20 of 20.", "1/ε with doping or alloying, in rutile, perovskites and MgO, where Al in rutile has only a sign, in r²SCAN+rVV10, PBEsol and the LDA: 7 changes are off by 132%, 122% and 136% of their mean size (mark 50%); the sign is right in 8, 5 and 7 of 10 (mark 80%). That misses. Scored again afterwards, with each polar cell's own permittivity: 7 changes are off by 62%, 72% and 63% of their mean size; the sign is right in 8, 6 and 7 of 10.", "SrTiO₃'s permittivity between ±1 MV/cm at room temperature, from a fit that is probably extrapolated, and which of two directions in rutile a field lowers more, in r²SCAN+rVV10, PBEsol and the LDA: 1 value is off by 39%, 54% and 17%, or with signs 39%, 54% and 17% (mark 30%); the sign is right in 1, 1 and 1 of 1 (mark 100%). That misses.", "Undoped oxides' soft modes at room temperature, in r²SCAN+rVV10, PBEsol and the LDA: 11 values are off by a mean 17%, 27% and 15%, or with signs −14%, −27% and −9% (mark 15%). That misses.", "Undoped oxides' lattice constants at room temperature, in r²SCAN+rVV10, PBEsol and the LDA: 12 values are off by a mean 0.2%, 0.3% and 1.2%, or with signs −0.2%, −0.3% and −1.2% (mark 0.5%). That passes.", "Undoped oxides' optical permittivity, which for the first method is PBEsol's on its structure, in r²SCAN+rVV10, PBEsol and the LDA: 7 values are off by a mean 15%, 16% and 15%, or with signs 15%, 16% and 15% (mark 10%). That misses.", "Undoped oxides' gaps, mostly optical ones, in HSE06, the dielectric-dependent hybrid, r²SCAN+rVV10, PBEsol and the LDA: 18 values are off by a mean 8%, 6%, 29%, 42% and 40%, or with signs −2.6%, 3.0%, −29%, −42% and −40% (mark 10%); 11 changes are off by 38%, 20%, 38%, 48% and 43% of their mean size (mark 50%); the sign is right in 10, 11, 10, 9 and 10 of 11 (mark 80%). That passes.", "A ferroelectric cell's permittivity is that of one frozen domain. So a dopant or strain that makes it more polar can lower it here, and yet raise it at room temperature, by bringing the Curie point nearer. No such permittivity has a check against measurements.", "A finer k-mesh moved a soft mode's force constant by up to 0.1 eV/Å² in rutile, anatase and SrTiO₃, which is about 3% of a permittivity of 100, and 30% of one of 1,000. Equivalent axes can differ by as much. Four cases were repeated whole on finer meshes, which moved their gaps by under 1%.", "In the first 63 repeats in Quantum ESPRESSO, with other potentials, PBEsol's 1/ε differed by a median 3%. Soft crystals differed more: KTaO₃'s permittivity was about 330 here and 2,500 there, and BaO's 109 and 75.", "A doped cell is one arrangement, and not an average over them. So the arrangement, and the cell's shape, can decide the sign of a change, and of a trend with the share.", "The learned potential slightly favours polar forms. Of the first 135 cells that were searched again from another seed, two ended lower, by 1 and 4 meV per formula unit. "], "doubts": ["Some of these results are doubtful; see the notes after them."], "static_permittivity_along_a_b_c": {"PBEsol": [50.1, 28.0, 23.2]}, "mean_static_permittivity": {"PBEsol": 33.8}, "optical_permittivity_along_a_b_c": {"PBEsol": [5.79, 5.24, 5.33]}, "along each form's most polarisable axis (a in r²SCAN+rVV10 and the LDA, by r²SCAN+rVV10's values; a in PBEsol)": {"static_permittivity's_numerical_range": {"PBEsol": [48.8, 51.6]}, "permittivity_between_fields_of_±1_MV_per_cm": {"PBEsol": 64.3}, "energy_stored_in_each_field_J_per_cm3": {"PBEsol": [4.17, 1.83]}}, "its_share_of_the_ions'_permittivity": {"PBEsol": [0.12, 0.1, 0.17]}, "the_cell's_lowest_and_highest_optical_vibration_per_cm": {"PBEsol": [70, 855]}, "gap_eV": {"PBEsol": 2.71}, "dielectric-dependent_hybrid's_share_of_exact_exchange": 0.167, "space_group": {"r²SCAN+rVV10": "P1, whose arrangement is itself polar", "PBEsol": "P1, whose arrangement is itself polar", "LDA": "P1, whose arrangement is itself polar"}, "a_b_c_A": {"PBEsol": [3.786, 3.884, 10.018]}, "angles_deg": {"PBEsol": [89.6, 90.3, 90.3]}, "volume_per_formula_unit_A3": {"PBEsol": 36.82}, "changes": {"from": "anatase TiO₂, stress-free", "1000 over the mean static permittivity": {"PBEsol": 10.3, "methods_agree_on_the_sign": "yes"}, "the permittivity between fields of ±1 MV/cm along the most polarisable axis": {"PBEsol": 1.7, "methods_agree_on_the_sign": "no"}, "the gap, in eV": {"PBEsol": 0.57, "HSE06": 0.6, "dielectric-dependent hybrid": 0.73, "methods_agree_on_the_sign": "yes"}}, "notes_on_the_results": {"doubts": ["The anatase cell ends in another form in PBEsol than in r²SCAN+rVV10 and the LDA, so their values are for different structures, in which some distances differ by about 1.4 Å or more, even at one volume.", "The anatase cell may be better seen as another phase, since in r²SCAN+rVV10 and the LDA 6 of its Ti's octahedra have twisted into trigonal prisms.", "The anatase cell is partly rebuilt, since in r²SCAN+rVV10 and the LDA its framework has 6 bonds that the ideal phase lacks.", "The functionals end in different forms of the anatase cell, whose framework's bonds number 74 in r²SCAN+rVV10, 68 in PBEsol and 74 in the LDA.", "In PBEsol a field of 1 MV/cm polarises it over 50% more than its static permittivity would, so it's probably driven into or near another form, and may not come back.", "In PBEsol the cell is polar, so its permittivity may be a frozen ferroelectric's, and far from that at room temperature."]}, "run_times": ["a search with the learned potential PET-MAD (35 atoms): 380 s on 16 vCPUs (AMD EPYC).", "a search with the learned potential PET-MAD (35 atoms): 439 s on 32 vCPUs (AMD EPYC).", "PBEsol relaxation in VASP, 8 runs (35 atoms): 214 to 791 s each on 32 vCPUs (AMD EPYC, Intel Xeon).", "PBEsol forces on displaced atoms in VASP, 34 runs (35 atoms): 979 to 4,224 s each on 32 vCPUs (AMD EPYC, Intel Xeon).", "r²SCAN+rVV10 relaxation in VASP, 9 runs (35 atoms): 989 to 1,608 s each on 32 vCPUs (AMD EPYC, Intel Xeon).", "PBEsol permittivity and Born charges by perturbation theory in VASP, 3 runs (35 atoms): 1,753 to 2,160 s each on 32 vCPUs (AMD EPYC, Intel Xeon).", "r²SCAN+rVV10 forces on displaced atoms in VASP, 30 runs (35 atoms): 634 to 1,579 s each on 32 vCPUs (AMD EPYC, Intel Xeon).", "LDA relaxation in VASP, 5 runs (35 atoms): 228 to 1,027 s each on 32 vCPUs (AMD EPYC, Intel Xeon).", "LDA forces on displaced atoms in VASP, 18 runs (35 atoms): 353 to 2,423 s each on 32 vCPUs (AMD EPYC, Intel Xeon).", "r²SCAN+rVV10 relaxation under constant forces in VASP, 2 runs (35 atoms): 1,321 to 1,787 s each on 32 vCPUs (AMD EPYC).", "r²SCAN+rVV10 levels on a fine mesh in VASP (35 atoms): 565 s on 32 vCPUs (AMD EPYC).", "PBEsol relaxation under constant forces in VASP, 2 runs (35 atoms): 733 to 935 s each on 32 vCPUs (AMD EPYC).", "PBEsol levels on a fine mesh in VASP, 3 runs (35 atoms): 344 to 590 s each on 32 vCPUs (AMD EPYC, Intel Xeon).", "LDA permittivity and Born charges by perturbation theory in VASP (35 atoms): 2,308 s on 32 vCPUs (Intel Xeon).", "LDA relaxation under constant forces in VASP, 2 runs (35 atoms): 511 to 556 s each on 32 vCPUs (AMD EPYC).", "LDA levels on a fine mesh in VASP (35 atoms): 438 s on 32 vCPUs (AMD EPYC).", "HSE06 single point in VASP, 2 runs (35 atoms): 729 to 865 s each on 32 vCPUs (AMD EPYC).", "dielectric-dependent hybrid single point in VASP (35 atoms): 663 s on 32 vCPUs (AMD EPYC)."]}